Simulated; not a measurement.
{"formula": "C6H11AlCl2O", "space_group": "P-1", "property": "electric field gradients and quadrupole couplings", "method": {"name": "r²SCAN+rVV10", "program": "dft", "known_error": "In our tests on 74 crystals, 83 quadrupole couplings of various elements lay typically 10% from the measured ones, and within 25% four times in five, though small ones can be far off."}, "notes": ["The gradients are for atoms at rest. Vzz is the tensor's principal value of largest size. A coupling is the size of eQVzz/h, for the isotope's tabulated quadrupole moment Q (Stone, IAEA, INDC(NDS)-0833, 2021). A site's number counts its element's sites in the structure's order.", "Our tests had no ²H. Where water or a CH₃, NH₃ or NH₄ group turns, a measured coupling is an average, and can be far smaller.", "The remaining notes are on the crystal's structure and ground state.", "In a crystal of molecules, the gap in r²SCAN+rVV10 was typically 35 to 45% narrower than by G₀W₀ in our tests."], "caution": "Some of these results are doubtful; see the notes after them.", "values": {"sites": {"Al": {"Vzz_1e21_V_per_m2": 2.27, "asymmetry": 0.04, "isotope": "27Al", "quadrupole_coupling_size_MHz": 8.03, "highest_NQR_line_MHz": 2.41}, "H1": {"Vzz_1e21_V_per_m2": 2.75, "asymmetry": 0.02, "isotope": "2H", "quadrupole_coupling_size_MHz": 0.19, "highest_NQR_line_MHz": 0.144}, "H2": {"Vzz_1e21_V_per_m2": 2.68, "asymmetry": 0.02, "isotope": "2H", "quadrupole_coupling_size_MHz": 0.185, "highest_NQR_line_MHz": 0.14}, "H3": {"Vzz_1e21_V_per_m2": 2.74, "asymmetry": 0.02, "isotope": "2H", "quadrupole_coupling_size_MHz": 0.19, "highest_NQR_line_MHz": 0.143}, "H4": {"Vzz_1e21_V_per_m2": 2.71, "asymmetry": 0.02, "isotope": "2H", "quadrupole_coupling_size_MHz": 0.188, "highest_NQR_line_MHz": 0.142}, "H5": {"Vzz_1e21_V_per_m2": 2.6, "asymmetry": 0.08, "isotope": "2H", "quadrupole_coupling_size_MHz": 0.18, "highest_NQR_line_MHz": 0.139}, "H6": {"Vzz_1e21_V_per_m2": 2.71, "asymmetry": 0.02, "isotope": "2H", "quadrupole_coupling_size_MHz": 0.187, "highest_NQR_line_MHz": 0.142}, "H7": {"Vzz_1e21_V_per_m2": 2.76, "asymmetry": 0.02, "isotope": "2H", "quadrupole_coupling_size_MHz": 0.19, "highest_NQR_line_MHz": 0.144}, "H8": {"Vzz_1e21_V_per_m2": 2.76, "asymmetry": 0.01, "isotope": "2H", "quadrupole_coupling_size_MHz": 0.191, "highest_NQR_line_MHz": 0.143}, "H9": {"Vzz_1e21_V_per_m2": 2.64, "asymmetry": 0.04, "isotope": "2H", "quadrupole_coupling_size_MHz": 0.182, "highest_NQR_line_MHz": 0.138}, "H10": {"Vzz_1e21_V_per_m2": 2.7, "asymmetry": 0.01, "isotope": "2H", "quadrupole_coupling_size_MHz": 0.186, "highest_NQR_line_MHz": 0.14}, "H11": {"Vzz_1e21_V_per_m2": 2.73, "asymmetry": 0.02, "isotope": "2H", "quadrupole_coupling_size_MHz": 0.189, "highest_NQR_line_MHz": 0.142}, "C1": {"Vzz_1e21_V_per_m2": 0.55, "asymmetry": 0.86}, "C2": {"Vzz_1e21_V_per_m2": -0.61, "asymmetry": 0.85}, "C3": {"Vzz_1e21_V_per_m2": 5.66, "asymmetry": 0.01}, "C4": {"Vzz_1e21_V_per_m2": -0.53, "asymmetry": 0.6}, "C5": {"Vzz_1e21_V_per_m2": 0.54, "asymmetry": 0.79}, "C6": {"Vzz_1e21_V_per_m2": 0.85, "asymmetry": 0.69}, "O": {"Vzz_1e21_V_per_m2": 12.8, "asymmetry": 0.71, "isotope": "17O", "quadrupole_coupling_size_MHz": 7.9, "highest_NQR_line_MHz": 2.19}, "Cl1": {"Vzz_1e21_V_per_m2": 11.9, "asymmetry": 0.15, "Vzz_axis": "towards a neighbouring Al", "isotope": "35Cl", "quadrupole_coupling_size_MHz": 23.5, "highest_NQR_line_MHz": 11.8}, "Cl2": {"Vzz_1e21_V_per_m2": 12.1, "asymmetry": 0.14, "Vzz_axis": "towards a neighbouring Al", "isotope": "35Cl", "quadrupole_coupling_size_MHz": 24.0, "highest_NQR_line_MHz": 12.0}}}, "structure": {"cell": {"a": 6.497, "b": 8.473, "c": 8.672, "alpha": 100.66, "beta": 111.24, "gamma": 98.66}, "sites": [["Al", "2i", 0.1331, 0.1359, 0.1305], ["H", "2i", 0.0306, 0.6614, 0.4971], ["H", "2i", 0.0271, 0.7041, 0.2201], ["H", "2i", 0.107, 0.1773, 0.4822], ["H", "2i", 0.1629, 0.889, 0.3839], ["H", "2i", 0.1898, 0.0095, 0.7129], ["H", "2i", 0.3089, 0.5013, 0.7614], ["H", "2i", 0.3899, 0.4417, 0.5908], ["H", "2i", 0.3435, 0.6066, 0.1379], ["H", "2i", 0.3824, 0.332, 0.9934], ["H", "2i", 0.4797, 0.7906, 0.3009], ["H", "2i", 0.5191, 0.168, 0.9745], ["C", "2i", -0.0009, 0.8005, 0.3084], ["C", "2i", 0.0916, 0.2764, 0.5758], ["C", "2i", 0.1704, 0.1153, 0.7959], ["C", "2i", 0.3251, 0.3943, 0.6776], ["C", "2i", 0.4006, 0.2326, 0.9012], ["C", "2i", 0.4913, 0.308, 0.7845], ["O", "2i", 0.0836, 0.0466, 0.9103], ["Cl", "2i", 0.026, 0.3567, 0.1684], ["Cl", "2i", 0.4563, 0.1442, 0.3144]], "relaxed_in": "r²SCAN+rVV10", "starting_structure": "a measured one from the Crystallography Open Database"}, "ground_state": {"method": "r²SCAN+rVV10", "program": "dft", "energy_above_hull_meV_per_atom": 59, "magnetic_order": "none"}, "notes_on_the_results": {"notes": ["By Löwdin's projections, Cl1's p orbital along the axis of Vzz holds 1.70 electrons, and the two across it 1.90 each on average; Cl2's p orbital along the axis of Vzz holds 1.70 electrons, and the two across it 1.90 each on average. These counts move charge from anions to cations, so they compare only between sites with like neighbours, and to about 0.03 electron. In our tests such counts followed large changes of a gradient, but not always those of about 10%.", "Where the asymmetry is near 1, Vzz's sign and axis say little."]}, "run_times": {"this_property": ["r²SCAN+rVV10 single point with electric field gradients (42 atoms, 96 k-points): 20 s on 16 vCPUs (Intel Xeon).", "r²SCAN+rVV10 single point (42 atoms, 96 k-points): 23 s on 16 vCPUs (Intel Xeon).", "Together these used 11 vCPU-minutes."]}}